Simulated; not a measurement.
{"formula": "MnSbSe2Cl", "space_group": "C2/m", "property": "Bader charges", "method": {"name": "r²SCAN+rVV10, with Bader's analysis of the density", "program": "our DFT code", "known_error": "In our tests on over 100 crystals, our DFT code's and VASP's mean charges of an element differed by 0.01 e in the median, and by about 0.3 e at most, in perchlorates, where our DFT code's match a calculation with all the electrons."}, "notes": ["Sites are numbered by element in the order of the structure's list, and are given only where an element's atoms differ by 0.05 e or more.", "A Bader charge is not an oxidation state: in a salt it's usually smaller, and in an alloy it also counts how the atoms share the space.", "Our own script averages the atoms' charges, and gives any maximum of the density on a bond between two like atoms of a non-metal or metalloid to those atoms.", "The values leave out spin–orbit coupling.", "The remaining notes are on the crystal's structure and ground state.", "Without a U, the gap in r²SCAN+rVV10 of a compound with moments on an open d shell can be several times too narrow.", "r²SCAN+rVV10 can choose the wrong magnetic order, or give one to a crystal that really has none."], "values": {"mean_charges_e": {"Mn": 1.27, "Sb": 1.08, "Se": -0.8, "Cl": -0.74}, "charges_of_unlike_sites_e": {"Mn1": 1.37, "Mn2": 1.17}, "mean_basin_volumes_Å3": {"Mn": 12.1, "Sb": 24.1, "Se": 28.2, "Cl": 30.4}}, "structure": {"cell": {"a": 12.938, "b": 3.887, "c": 9.795, "beta": 92.41}, "sites": [["Mn", "2a", 0, 0, 0], ["Mn", "2c", 0, 0, 0.5], ["Sb", "4i", 0.2819, 0, 0.3032], ["Se", "4i", 0.0787, 0, 0.7501], ["Se", "4i", 0.3632, 0, 0.5533], ["Cl", "4i", 0.3807, 0, 0.9278]], "relaxed_in": "r²SCAN+rVV10", "starting_structure": "a calculated one, made by putting other elements into a structure from the Materials Project or the Crystallography Open Database and relaxing it with the learned potential PET-OMat"}, "ground_state": {"method": "r²SCAN+rVV10", "program": "our DFT code", "energy_above_hull_meV_per_atom": 10, "magnetic_order": "antiferromagnetic"}, "run_times": {"this_property": ["Our DFT code, r²SCAN+rVV10 single point with Bader charges (20 atoms, 80 k-points, spin-polarised): 58 s on 16 vCPUs (Intel Xeon)."]}}